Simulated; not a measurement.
{"material": "amorphous SiO₂/largely crystalline HfO₂ with an oxide layer of 75% U and 25% Al", "family": "dipole layers between amorphous silica and largely crystalline hafnia", "design": {"dopant": "U", "codopant": "Al", "share": 25}, "added_cations_1e14_per_cm2": {"Al": 1.81, "U": 5.44}, "method": "Learned potentials made this structure. NEP89 quenched the two films, and PET-MAD relaxed them, and then, with every mass set to 25 u, melted the middle of the stack at 5000 K, held it at 3200 K for 4.5 ps, cooled it to 1400 K in 9 ps and then to 100 K, and relaxed it. r²SCAN at 500 eV (PAW, Γ point, dipole correction) then relaxed it for up to 12 steps, towards 0.12 eV/Å. Atoms tagged 0 stayed where the potentials put them, and those tagged 2 moved as one body. The undoped stacks' and crystalline oxides' values were calculated beforehand in the DFT code, with the same PAW files. A threshold shift is the vacuum step of a blank, which is the same stack with a layer of HfO₂, less this stack's.", "check_against_measurements": "This method missed its check: for six elements, differences between mean shifts were 0.32 V off, where 0.25 was allowed and predicting no change gives 0.44. That supports a large change's direction, and not its size. The other quantities are unchecked. Measured with Al alone, in other stacks: +40 mV for each 10¹⁴/cm² (Suarez-Segovia et al., IEEE Electron Device Letters), and +0.12 V for 0.56 nm of its oxide (Zheng et al., IEEE Transactions on Electron Devices, 2022). No measured shift was compared for U.", "limits": "There is no silicon channel, gate metal or fixed charge, and the layer was put at the interface by hand. The potentials have no explicit long-range electrostatics. PET-MAD's energies favour large dipoles more than r²SCAN's do, so it probably exaggerates differences between layers. The slab's free faces can set its gap. The melt's height is fixed by an assumed volume for each oxide, which the added thickness mostly repeats.", "note": "This is one small glass. Its step scatters from glass to glass by 0.6 to 1.2 V, depending on the layer, so only the mean of many is a prediction. A state's shares are as the DFT code divides it among the atoms, and another division would give other shares.", "zero_of_the_shifts": "The blank only adds HfO₂ to HfO₂, which should shift nothing, yet its vacuum step lies 0.26 ± 0.05 V from that of the stack with no layer, for an unknown cause. So the zero of these shifts is unsure by about that much, and those from the blank were mostly more negative than the measured ones. This layer's mean shift is negative from the blank and positive from the stack with no layer, so the calculation doesn't show which way it moves a threshold.", "threshold_shift_of_all_cells_V": {"mean": -0.113, "standard_error": 0.063, "cells": 118, "mean_from_the_stack_with_no_layer": 0.161}, "r2SCAN": {"vacuum_step_hafnia_less_silica_eV": 0.111, "slab_gap_eV": 0.441, "highest_filled_state_shares": {"Si": 0.0, "O": 0.94, "Hf": 0.06, "U": 0.0, "Al": 0.0}, "lowest_empty_state_shares": {"Si": 0.0, "O": 0.09, "Hf": 0.0, "U": 0.91, "Al": 0.0}, "threshold_shift_V": -2.132, "largest_force_left_eV_per_angstrom": 0.493, "dopants": {"Al": {"effective_coordination_number": 4.85, "oxygen_bond_angstrom": 1.848, "share_of_its_oxygens_on_Si": 0.22, "share_of_its_oxygens_on_Hf": 0.67}, "U": {"effective_coordination_number": 4.25, "oxygen_bond_angstrom": 1.998, "share_of_its_oxygens_on_Si": 0.42, "share_of_its_oxygens_on_Hf": 0.27}}, "Si_O_Si_bridges": 40, "oxygens_on_one_Si": 17, "O_O_bonds": 0}, "structure_from_the_learned_potentials": {"cell_angstrom": [10.5, 10.5, 30.0], "elements": "Si O O Si O O Si O O O O O O O O O O O Si Si O Si O O O O Si Si O O Si O O Si Si O Si O Si Si O O O O Si Si O O O O O O O Si Si O O O Si Si Si O O Si O O O Si O O O Si O Hf Hf O Hf O O O Hf O O Hf O O O O O O Hf Hf Hf O O O O Hf O Hf Hf O O Hf Hf O O Hf O Hf Hf O Hf O Hf O Hf O O O O O Hf O O Hf O O O Hf O O O O O O O O O O O Hf O Hf O O O O U O O U O U U U O O O O O Al Al O O O O O U O O O O", "tags": "11011001011100100110111101100100010001010000011110010010001101101000101011122212211221222112121122221112122112222112111122112212112121122122111211111111111111111111111111111", "positions_angstrom": [[4.071, 9.881, 12.464], [3.43, 6.841, 9.672], [6.627, 9.704, 5.365], [9.386, 0.438, 10.619], [10.304, 7.189, 14.824], [6.718, 4.893, 7.559], [4.509, 2.993, 8.272], [5.874, 2.964, 9.154], [7.6, 8.615, 7.657], [0.051, 0.337, 11.76], [3.96, 9.59, 9.709], [8.464, 3.797, 12.69], [5.556, 5.339, 5.222], [1.045, 4.351, 5.882], [2.725, 0.222, 12.145], [8.348, 3.036, 8.222], [1.243, 9.675, 5.496], [7.684, 4.669, 10.15], [0.886, 2.857, 14.701], [0.204, 8.68, 6.272], [4.034, 8.372, 11.814], [6.981, 0.077, 12.216], [8.924, 1.35, 17.454], [3.879, 7.246, 17.138], [4.457, 6.346, 7.341], [10.174, 3.87, 10.484], [4.304, 8.083, 10.25], [7.862, 9.688, 6.442], [9.864, 2.401, 6.185], [6.083, 0.97, 16.407], [4.021, 10.445, 8.382], [7.293, 3.114, 5.774], [2.915, 6.08, 5.249], [0.457, 2.682, 9.706], [3.371, 5.82, 8.404], [4.822, 3.277, 6.692], [7.117, 3.914, 8.803], [9.086, 9.562, 9.83], [1.555, 5.878, 6.138], [8.905, 4.431, 11.3], [3.652, 4.265, 8.822], [3.831, 10.454, 5.261], [1.917, 5.953, 7.719], [3.85, 1.557, 8.471], [6.113, 4.17, 6.22], [1.444, 1.185, 12.012], [8.897, 7.163, 9.33], [0.161, 4.282, 14.28], [5.384, 0.209, 11.927], [1.891, 1.73, 6.114], [5.171, 9.845, 7.4], [1.633, 2.161, 10.703], [8.015, 0.734, 6.93], [0.844, 2.901, 6.619], [0.705, 7.326, 16.163], [9.223, 9.119, 5.764], [2.683, 10.059, 7.546], [0.941, 3.118, 8.232], [0.039, 1.8, 17.272], [9.154, 8.569, 8.567], [2.395, 0.167, 6.059], [5.854, 7.803, 9.868], [10.202, 1.988, 15.49], [8.362, 2.306, 6.751], [1.097, 0.595, 17.164], [4.749, 7.971, 5.342], [0.517, 7.113, 5.881], [4.431, 6.442, 5.727], [1.298, 2.074, 13.347], [0.293, 8.938, 7.879], [9.953, 1.434, 9.495], [5.069, 9.499, 5.801], [7.819, 7.006, 14.229], [6.194, 1.842, 20.611], [8.977, 0.348, 19.47], [3.712, 9.003, 22.959], [4.83, 7.254, 23.248], [6.195, 0.252, 24.72], [1.455, 5.945, 16.469], [3.711, 5.508, 22.959], [4.828, 0.253, 23.245], [7.553, 7.547, 20.461], [9.962, 9.059, 19.374], [7.493, 8.997, 24.348], [3.712, 2.005, 22.957], [5.702, 6.0, 15.622], [8.963, 5.5, 22.96], [6.239, 1.997, 22.762], [8.638, 0.247, 24.77], [5.099, 8.919, 18.979], [9.265, 7.07, 19.424], [2.245, 9.002, 24.352], [1.185, 9.094, 20.608], [3.388, 3.755, 24.772], [7.272, 0.754, 13.666], [5.447, 5.85, 18.837], [8.637, 3.746, 24.769], [4.827, 3.756, 23.245], [8.642, 7.249, 24.776], [7.49, 1.997, 24.346], [3.995, 1.914, 17.524], [8.567, 9.794, 15.462], [8.477, 5.3, 16.048], [2.242, 2.004, 24.347], [3.744, 7.29, 19.248], [0.946, 3.754, 24.721], [8.964, 8.997, 22.959], [1.46, 2.01, 20.657], [5.055, 0.241, 21.22], [10.082, 7.249, 23.251], [10.078, 3.749, 23.246], [0.993, 8.992, 22.768], [7.493, 5.498, 24.348], [10.271, 0.293, 21.159], [6.189, 9.032, 20.667], [3.394, 7.256, 24.778], [1.444, 5.454, 20.689], [7.508, 9.715, 18.062], [2.554, 2.551, 18.634], [2.3, 0.242, 20.643], [6.241, 8.995, 22.764], [6.2, 7.249, 24.722], [2.098, 4.363, 17.423], [0.176, 3.463, 17.512], [6.196, 3.752, 24.72], [2.242, 5.504, 24.351], [10.019, 7.647, 17.289], [0.989, 1.997, 22.764], [8.19, 5.225, 19.906], [9.379, 3.707, 19.292], [6.24, 5.499, 22.763], [6.365, 6.351, 12.066], [0.99, 5.498, 22.766], [5.553, 3.753, 20.994], [4.308, 3.846, 17.017], [3.388, 0.255, 24.77], [8.962, 1.996, 22.956], [1.761, 8.575, 16.057], [0.951, 7.248, 24.727], [0.947, 0.254, 24.721], [7.486, 0.046, 20.717], [6.357, 5.623, 20.588], [2.386, 7.307, 20.832], [10.078, 0.248, 23.246], [5.891, 8.812, 16.23], [5.019, 7.226, 21.069], [7.948, 0.922, 11.191], [2.112, 3.067, 15.728], [8.039, 8.26, 16.452], [3.18, 6.93, 14.208], [3.779, 10.392, 17.066], [7.516, 7.177, 10.958], [9.206, 5.992, 11.82], [9.051, 5.546, 14.172], [6.314, 4.873, 16.924], [7.808, 1.444, 15.522], [7.58, 6.974, 17.746], [7.429, 9.025, 12.053], [7.152, 3.23, 15.324], [2.385, 3.736, 21.053], [8.058, 2.299, 19.965], [5.649, 10.056, 17.653], [2.141, 9.729, 17.354], [4.225, 9.607, 14.046], [0.025, 1.776, 19.134], [10.338, 7.168, 21.116], [7.235, 3.732, 17.998], [2.728, 5.51, 18.992], [4.123, 7.952, 15.359], [5.366, 1.31, 18.793], [0.088, 5.487, 19.109], [2.205, 8.721, 18.793], [10.335, 3.702, 21.041]]}, "structure_after_r2SCAN": {"cell_angstrom": [10.5, 10.5, 30.0], "elements": "Si O O Si O O Si O O O O O O O O O O O Si Si O Si O O O O Si Si O O Si O O Si Si O Si O Si Si O O O O Si Si O O O O O O O Si Si O O O Si Si Si O O Si O O O Si O O O Si O Hf Hf O Hf O O O Hf O O Hf O O O O O O Hf Hf Hf O O O O Hf O Hf Hf O O Hf Hf O O Hf O Hf Hf O Hf O Hf O Hf O O O O O Hf O O Hf O O O Hf O O O O O O O O O O O Hf O Hf O O O O U O O U O U U U O O O O O Al Al O O O O O U O O O O", "tags": "11011001011100100110111101100100010001010000011110010010001101101000101011122212211221222112121122221112122112222112111122112212112121122122111211111111111111111111111111111", "positions_angstrom": [[4.096, 9.714, 12.55], [3.472, 6.83, 9.664], [6.627, 9.704, 5.365], [9.368, 0.33, 10.584], [10.766, 6.634, 14.482], [6.718, 4.893, 7.559], [4.509, 2.993, 8.272], [5.874, 2.969, 9.154], [7.6, 8.615, 7.657], [0.052, 0.147, 11.68], [4.056, 9.54, 9.681], [8.49, 3.747, 12.633], [5.556, 5.339, 5.222], [1.045, 4.351, 5.882], [2.749, 0.014, 12.098], [8.348, 3.036, 8.222], [1.243, 9.675, 5.496], [7.69, 4.672, 10.145], [0.912, 2.491, 14.749], [0.204, 8.68, 6.272], [4.107, 8.256, 11.804], [7.0, 0.036, 12.248], [8.944, 1.017, 17.565], [3.911, 6.928, 17.181], [4.457, 6.346, 7.341], [10.165, 3.746, 10.45], [4.383, 8.04, 10.246], [7.862, 9.688, 6.442], [9.864, 2.401, 6.185], [6.062, 0.596, 16.51], [4.021, 10.445, 8.382], [7.293, 3.114, 5.774], [2.915, 6.08, 5.249], [0.46, 2.562, 9.685], [3.371, 5.82, 8.404], [4.822, 3.277, 6.692], [7.117, 3.914, 8.803], [9.03, 9.41, 9.856], [1.555, 5.878, 6.138], [8.93, 4.387, 11.241], [3.652, 4.265, 8.822], [3.831, 10.454, 5.261], [1.917, 5.953, 7.719], [3.85, 1.557, 8.471], [6.113, 4.17, 6.22], [1.456, 0.964, 11.983], [8.934, 7.058, 9.218], [0.258, 3.907, 14.237], [5.397, 0.073, 12.005], [1.891, 1.73, 6.114], [5.171, 9.845, 7.4], [1.608, 2.001, 10.701], [8.015, 0.734, 6.93], [0.844, 2.901, 6.619], [0.864, 6.929, 16.006], [9.223, 9.119, 5.764], [2.683, 10.059, 7.546], [0.941, 3.118, 8.232], [0.071, 1.388, 17.358], [9.155, 8.5, 8.523], [2.395, 0.167, 6.059], [5.949, 7.685, 9.933], [10.235, 1.664, 15.572], [8.362, 2.306, 6.751], [1.037, 0.116, 17.186], [4.749, 7.971, 5.342], [0.517, 7.113, 5.881], [4.431, 6.442, 5.727], [1.29, 1.722, 13.378], [0.293, 8.938, 7.879], [9.947, 1.311, 9.439], [5.069, 9.499, 5.801], [8.064, 6.976, 14.747], [6.216, 1.342, 20.718], [9.014, -0.111, 19.567], [3.705, 8.504, 23.053], [4.822, 6.756, 23.342], [6.188, -0.247, 24.814], [1.54, 5.562, 16.501], [3.704, 5.009, 23.053], [4.82, -0.246, 23.339], [7.485, 7.032, 20.59], [9.928, 8.522, 19.381], [7.486, 8.498, 24.442], [3.705, 1.507, 23.051], [5.687, 5.656, 15.667], [8.956, 5.002, 23.054], [6.232, 1.499, 22.856], [8.63, -0.252, 24.864], [5.122, 8.462, 19.051], [9.171, 6.579, 19.607], [2.237, 8.503, 24.446], [1.155, 8.616, 20.675], [3.381, 3.256, 24.866], [7.332, 0.737, 13.643], [5.455, 5.399, 18.87], [8.63, 3.247, 24.863], [4.82, 3.257, 23.339], [8.635, 6.75, 24.87], [7.482, 1.498, 24.44], [4.114, 1.497, 17.542], [8.457, 9.756, 15.517], [8.673, 4.655, 15.822], [2.235, 1.505, 24.442], [3.705, 6.862, 19.313], [0.939, 3.255, 24.815], [8.957, 8.498, 23.053], [1.469, 1.544, 20.772], [5.051, -0.245, 21.303], [10.074, 6.75, 23.345], [10.07, 3.25, 23.34], [0.986, 8.493, 22.862], [7.485, 4.999, 24.442], [10.249, -0.222, 21.22], [6.139, 8.552, 20.789], [3.386, 6.757, 24.872], [1.414, 4.986, 20.768], [7.542, 9.287, 18.12], [2.628, 2.104, 18.59], [2.275, -0.242, 20.723], [6.233, 8.496, 22.858], [6.193, 6.75, 24.816], [2.168, 3.926, 17.468], [0.25, 3.043, 17.617], [6.189, 3.253, 24.814], [2.234, 5.005, 24.445], [10.084, 7.426, 16.9], [0.982, 1.498, 22.858], [8.142, 4.702, 20.051], [9.379, 3.24, 19.385], [6.233, 5.0, 22.857], [6.707, 6.38, 12.22], [0.983, 4.999, 22.86], [5.544, 3.248, 21.055], [4.363, 3.471, 17.05], [3.381, -0.244, 24.864], [8.954, 1.498, 23.05], [1.928, 8.183, 15.993], [0.943, 6.75, 24.821], [0.939, -0.245, 24.815], [7.478, -0.469, 20.739], [6.306, 5.12, 20.692], [2.345, 6.856, 20.884], [10.071, -0.251, 23.34], [5.932, 8.449, 16.333], [4.966, 6.732, 21.13], [7.932, 0.834, 11.14], [2.162, 2.688, 15.738], [8.044, 8.009, 16.542], [3.434, 6.636, 14.075], [3.789, 9.975, 17.138], [7.69, 7.218, 10.972], [9.319, 5.92, 11.779], [9.235, 5.274, 14.142], [6.314, 4.556, 17.012], [7.797, 1.152, 15.632], [7.769, 6.435, 17.737], [7.512, 8.986, 12.108], [6.946, 2.829, 15.422], [2.391, 3.276, 21.058], [8.075, 1.81, 20.044], [5.622, 9.652, 17.768], [2.149, 9.315, 17.4], [4.218, 9.367, 14.111], [0.078, 1.319, 19.213], [10.308, 6.693, 21.231], [7.25, 3.353, 18.017], [2.714, 5.086, 19.043], [4.166, 7.599, 15.398], [5.399, 0.824, 18.879], [0.024, 5.07, 19.196], [2.182, 8.28, 18.82], [10.343, 3.225, 21.118]]}, "run_times": ["melt and quench of 2 cells with the learned potential PET-MAD, 64 runs (173 atoms): 2,999 to 6,741 s each on 4 vCPUs (AMD EPYC, Intel Xeon).", "r²SCAN relaxation, 126 runs (173 atoms): 633 to 6,068 s each on 16 vCPUs (AMD EPYC, Intel Xeon).", "HSE06 single point, 4 runs (173 atoms): 687 to 966 s each on 16 vCPUs (AMD EPYC, Intel Xeon)."]}